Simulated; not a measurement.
{"formula": "CrW2TeO12", "space_group": "P1", "property": "Bader charges", "method": {"name": "r²SCAN, with Bader's analysis of the density", "program": "our DFT code", "known_error": "In our tests on over 100 crystals, our DFT code's and VASP's mean charges of an element differed by 0.01 e in the median, and by about 0.3 e at most, in perchlorates, where our DFT code's match a calculation with all the electrons."}, "notes": ["Sites are numbered by element in the order of the structure's list, and are given only where an element's atoms differ by 0.05 e or more.", "A Bader charge is not an oxidation state: in a salt it's usually smaller, and in an alloy it also counts how the atoms share the space.", "Our own script averages the atoms' charges, and gives any maximum of the density on a bond between two like atoms of a non-metal or metalloid to those atoms.", "The values leave out spin–orbit coupling.", "The remaining notes are on the crystal's structure and ground state.", "The gap in r²SCAN is typically 20 to 30% too narrow, by our tests."], "structure": {"cell": {"a": 5.054, "b": 5.268, "c": 7.286, "alpha": 92.97, "beta": 89.99, "gamma": 90.06}, "sites": [["Cr", "1a", 0, 0, 0], ["W", "1a", 0.5105, 0.4973, 0.0346], ["W", "1a", 0.9862, 0.9291, 0.4994], ["Te", "1a", 0.4982, 0.4286, 0.5355], ["O", "1a", 0.1021, 0.9455, 0.7916], ["O", "1a", 0.1861, 0.2337, 0.0779], ["O", "1a", 0.1977, 0.6323, 0.4842], ["O", "1a", 0.298, 0.7519, 0.082], ["O", "1a", 0.2959, 0.1294, 0.4818], ["O", "1a", 0.3933, 0.4275, 0.7869], ["O", "1a", 0.5957, 0.4238, 0.2812], ["O", "1a", 0.699, 0.7305, 0.5848], ["O", "1a", 0.7138, 0.1345, 0.976], ["O", "1a", 0.7995, 0.2264, 0.587], ["O", "1a", 0.8072, 0.6492, 0.9833], ["O", "1a", 0.8957, 0.9336, 0.2707]], "relaxed_in": "r²SCAN", "starting_structure": "a calculated one from the Alexandria database"}, "values": {"mean_charges_e": {"Cr": 2.28, "W": 3.15, "Te": 3.61, "O": -1.02}, "charges_of_unlike_sites_e": {"W1": 3.11, "W2": 3.18, "O1": -0.79, "O2": -0.81, "O3": -1.15, "O4": -0.95, "O5": -1.15, "O6": -1.15, "O7": -1.16, "O8": -1.16, "O9": -0.8, "O10": -1.15, "O11": -0.96, "O12": -0.94}, "mean_basin_volumes_Å3": {"Cr": 6.2, "W": 9.0, "Te": 8.1, "O": 13.5}}, "ground_state": {"method": "r²SCAN", "program": "our DFT code", "energy_above_hull_meV_per_atom": 55, "magnetic_order": "none"}, "run_times": {"this_property": ["Our DFT code, r²SCAN single point with Bader charges (16 atoms, 200 k-points): 25 s on 16 vCPUs (AMD EPYC)."]}}